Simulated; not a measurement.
{"formula": "Sn3O2F2", "space_group": "Pnma", "property": "Bader charges", "method": {"name": "r²SCAN+rVV10, with Bader's analysis of the density", "program": "our DFT code", "known_error": "In our tests on over 100 crystals, our DFT code's and VASP's mean charges of an element differed by 0.01 e in the median, and by about 0.3 e at most, in perchlorates, where our DFT code's match a calculation with all the electrons."}, "notes": ["A Bader charge is not an oxidation state: in a salt it's usually smaller, and in an alloy it also counts how the atoms share the space.", "Our own script averages the atoms' charges, and gives any maximum of the density on a bond between two like atoms of a non-metal or metalloid to those atoms.", "The values leave out spin–orbit coupling.", "The remaining notes are on the crystal's structure and ground state.", "The gap in r²SCAN+rVV10 is typically 20 to 30% too narrow, by our tests."], "values": {"mean_charges_e": {"Sn": 1.43, "O": -1.33, "F": -0.81}, "mean_basin_volumes_Å3": {"Sn": 26.5, "O": 13.0, "F": 17.0}}, "structure": {"cell": {"a": 12.172, "b": 5.303, "c": 8.648}, "sites": [["Sn", "4c", 0.0829, 0.25, 0.1918], ["Sn", "4c", 0.0678, 0.25, 0.5973], ["Sn", "4c", 0.2812, 0.25, 0.8703], ["O", "8d", 0.0781, 0.0019, 0.3942], ["F", "4c", 0.2481, 0.25, 0.2386], ["F", "4c", 0.3381, 0.25, 0.6458]], "relaxed_in": "r²SCAN+rVV10", "starting_structure": "a calculated one from the Materials Project"}, "ground_state": {"method": "r²SCAN+rVV10", "program": "our DFT code", "energy_above_hull_meV_per_atom": 84, "magnetic_order": "none"}, "run_times": {"this_property": ["Our DFT code, r²SCAN+rVV10 single point with Bader charges (28 atoms, 105 k-points): 19 s on 16 vCPUs (AMD EPYC)."]}}